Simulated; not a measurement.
{"formula": "KCuSbI6", "space_group": "C2", "property": "orbital make-up of the electronic states", "method": {"name": "r²SCAN+U+rVV10 (U = 3 eV on Cu), with Löwdin's projections of the states", "program": "our DFT code", "known_error": "In our tests on eleven compounds of Cr to Ni, VASP's U, which acts on other orbitals than our DFT code's, gave the d states 1 to 9 points more of the valence edge, in one made the lowest empty state another band's, and moved the d states' centre up by up to 0.4 eV and the anion's p down by up to 0.6 in the five where those were compared, while another choice of orbitals often changes a share by 10 to 60% of itself."}, "notes": ["Our DFT code projects the states on free atoms' orbitals, made orthogonal by Löwdin's method, and our own script averages over energy, so counts and shares are approximate.", "A shell's centre is the mean energy of the middle 80% of its filled states, over all its element's atoms, and its marks are the means around their 10% and 90% points. Its count includes its share of the bonds, so a formally empty shell has one too.", "Energies are from the Fermi level, and states are counted down to −12 eV, or −17 for K 3p, Sb 5s, Sb 5p and I 5p. A shell may have gaps between its marks, so its centre is a mean and needn't be a level. Weight in a distant band can pull a mark far out, and the centre too.", "The U lowers the filled states of the shell that it acts on and raises the empty ones, so these figures depend on its size.", "Densities of states are of both spins, and are converged to about 5%, except beside narrow peaks and in dips. Those at the Fermi level are averaged over about 0.1 eV, so beside a steep edge they take in its tail.", "The empty d shell of K isn't projected on, though those of Ca, Sr and Ba are. So the other atoms' figures take in part of that weight, and can read up to about a fifth higher than they would beside one of those three.", "The rest of the states lies in shells that aren't named, such as most elements' outer s, or in no orbital, as between the atoms. Most metals' empty p shells aren't projected on, so their neighbours' counts and shares take in part of that weight.", "These states are calculated without spin–orbit coupling, which would split I 5p and Sb 5p."], "caution": "The crystal's structure or ground state is in some doubt; see the notes after the results.", "structure": {"cell": {"a": 9.324, "b": 11.048, "c": 7.838, "beta": 113.79}, "sites": [["K", "2a", 0, 0, 0], ["Cu", "2b", 0, 0.1837, 0.5], ["Sb", "2b", 0, 0.5318, 0.5], ["I", "4c", 0.1012, 0.3254, 0.7858], ["I", "4c", 0.1252, 0.6948, 0.8063], ["I", "4c", 0.1904, 0.0069, 0.5149]], "relaxed_in": "r²SCAN+U+rVV10 (U = 3 eV on Cu)", "starting_structure": "a calculated one from the Alexandria database"}, "values": {"filled_shells": {"K 3p": {"electrons_per_atom": 6.0, "centre_eV": -13.95, "lower_mark_eV": -14.0, "upper_mark_eV": -13.9}, "Cu 3d": {"electrons_per_atom": 9.8, "centre_eV": -2.43, "lower_mark_eV": -3.3, "upper_mark_eV": -0.9}, "Sb 5s": {"electrons_per_atom": 1.8, "centre_eV": -9.11, "lower_mark_eV": -13.3, "upper_mark_eV": -2.7}, "Sb 5p": {"electrons_per_atom": 2.6, "centre_eV": null, "lower_mark_eV": null, "upper_mark_eV": -1.8}, "I 5p": {"electrons_per_atom": 5.3, "centre_eV": -2.06, "lower_mark_eV": -4.1, "upper_mark_eV": -0.7}}, "states_at_the_fermi_level_per_eV_per_atom": 0.35, "mean_states_per_eV_per_atom_in_ranges_from_the_fermi_level": {"−1.5 to 0 eV": 1.09, "−0.3 to 0 eV": 0.28, "0 to 0.3 eV": 0.31, "0 to 1.5 eV": 0.074}, "shares_at_the_fermi_level_percent": {"I 5p": 75, "Sb 5s": 12, "Cu 3d": 7, "Sb 5p": 4, "the rest": 3}, "states_at_the_fermi_level_per_eV_per_atom_of_its_element": {"Cu 3d": 0.21, "Sb 5s": 0.38, "Sb 5p": 0.11, "I 5p": 0.39}}, "ground_state": {"method": "r²SCAN+U+rVV10", "program": "our DFT code", "energy_above_hull_meV_per_atom": 86, "magnetic_order": "none"}, "notes_on_the_results": {"notes": ["Part of Sb 5p lies far down, among the s bands, which pull its lower mark down to −11.5 eV, and can pull its centre too, which comes out at −4.58 eV, so neither is given as a value.", "Within 1.5 eV of the Fermi level the density of states, per eV and atom and averaged over about 0.1 eV, is highest (1.70) at −1.00 eV. Within 1.5 eV of the Fermi level it is lowest (0.000) at +1.30 eV.", "The remaining notes are on the crystal's structure and ground state.", "The crystal comes out as a metal with its U, which suits insulators: a U favours moments, and an order of charges or orbitals that would open a gap can be missed."]}, "run_times": {"this_property": ["Our DFT code, r²SCAN+U+rVV10 single point with density of states (9 atoms, 180 k-points, 900-point k-mesh for the density of states): 3.6 min on 16 vCPUs (Intel Xeon)."]}}